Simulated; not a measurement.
{"formula": "GdTmCl6", "space_group": "C2", "property": "effective masses", "method": {"name": "r²SCAN+rVV10 without spin–orbit coupling or phonons, as the bare bands' conductivity masses, averaged over each edge's carriers at 300 K", "program": "Our DFT code and BoltzTraP2 26.3.1"}, "notes": ["The layers lie in the ab plane.", "A carrier's mass is the harmonic mean over directions.", "The distance to the next band is the least at one k-point, among the states within 0.1 eV of the edge.", "A density-of-states mass is that of one band with both spins which would hold as many carriers.", "Spin–orbit coupling on its heavy atoms can change the masses markedly.", "Real 4f levels, which are left out, can lie within the gap, and then take the place of a band edge.", "The moments are held in their order, which a real crystal may have lost at 300 K. Another order, even of nearly the same energy, can halve or double a heavy mass.", "Values are capped at 50 mₑ. A heavier mass is only rough, and the interpolation's noise can make it far too light.", "Coordinates of k are in the reciprocal axes of the conventional cell.", "The remaining notes are on the crystal's structure and ground state.", "Tm is calculated as trivalent, with its 4f electrons held in the core, so their moment and levels are left out. Its PAW file is pslibrary's, regenerated with an added f projector that was set by agreement with VASP.", "Tm's empty 4f level may really lie below the conduction band, and narrow the gap.", "The gap in r²SCAN+rVV10 is usually too narrow, unless a real 4f level lies inside it.", "r²SCAN+rVV10 can choose the wrong magnetic order, or give one to a crystal that really has none."], "caution": "Some of these results are doubtful; see the notes after them.", "structure": {"cell": {"a": 6.835, "b": 11.795, "c": 6.317, "beta": 111.02}, "sites": [["Gd", "2a", 0, 0, 0], ["Tm", "2a", 0, 0.6674, 0], ["Cl", "4c", 0.2203, 0.8294, 0.2527], ["Cl", "4c", 0.2349, 0.6582, 0.7563], ["Cl", "4c", 0.2469, 0.014, 0.754]], "relaxed_in": "r²SCAN+rVV10", "starting_structure": "a calculated one from the Open Quantum Materials Database"}, "values": {"electron_mass_mₑ": "over 50", "electron_masses_by_direction_mₑ": {"along b": "over 50", "at 8° from a": "over 50", "at 8° from the normal to the ab plane": "over 50"}, "electron_mass_within_layers_mₑ": "over 50", "electron_density_of_states_mass_mₑ": 31, "effective_density_of_conduction_states_at_300_K_per_cm3": 4.3e+21, "conduction_bottom_at": "zone-boundary point k = (0, 1, 0.5)", "distance_to_the_next_conduction_band_of_its_spin_eV": 0.04, "distance_to_the_conduction_bottom_of_the_other_spin_eV": 0.79, "hole_mass_mₑ": 1.8, "hole_masses_by_direction_mₑ": {"at 3° from the normal to the ab plane": 0.83, "at 3° from a": 4.1, "along b": 4.3}, "hole_mass_within_layers_mₑ": 4.2, "hole_density_of_states_mass_mₑ": 1.5, "effective_density_of_valence_states_at_300_K_per_cm3": 4.8e+19, "valence_top_at": "Γ", "distance_to_the_next_valence_band_of_its_spin_eV": 0.19, "distance_to_the_valence_top_of_the_other_spin_eV": 0.13}, "ground_state": {"method": "r²SCAN+rVV10", "program": "our DFT code", "energy_above_hull_meV_per_atom": 33, "magnetic_order_without_the_4f_moments_of_Tm": "ferromagnetic", "kind_of_order_is_decided_in_this_method": false}, "notes_on_the_results": {"notes": ["Electrons, whose edge lies at the zone-boundary point k = (0, 1, 0.5): 810 mₑ along b, 820 at 8° from a and 1700 at 8° from the normal to the ab plane, with a harmonic mean of 990. Within the layers the mass runs from 810 mₑ along b to 830 along a, with a harmonic mean of 820. Their density-of-states mass, that of one band with both spins which would hold as many carriers as all their valleys do, is 30.8 mₑ. At the edge's own wavevector, the next band of its spin lies 0.07 eV higher. Among the states within 0.1 eV of the edge, that vertical distance falls to about 0.04 eV. The other spin's edge lies about 0.79 eV higher.", "HSE06 puts the conduction bottom at zone-boundary point k = (0, 1, 0), so the electrons' masses may differ from these.", "The conduction bottom is probably gadolinium's empty 4f level, as it chiefly was in 161 of the 162 similar crystals with such heavy electrons whose edges we analysed. The electrons' masses then depend strongly on where that level falls, and in one repeat a second code's was nearly three times as heavy.", "The remaining notes are on the crystal's structure and ground state.", "The magnetic order is undecided, since the lowest states are too close to rank with confidence.", "The gap depends on the order: in r²SCAN+rVV10 and on the same k-points, another state, with opposed spins and no net moment, has a gap that is 0.06 eV wider."], "on_the_method": {"known_error": "We have no test on magnets or on bands as narrow as its electrons', whose masses depend strongly on the functional, and whose real carriers often hop as small polarons."}}, "run_times": {"this_property": ["Our DFT code, r²SCAN+rVV10 single point with band energies, 5 runs (8 atoms, 192 k-points, spin-polarised): from 25 s (bands at 76 k-points) to 97 s (bands at 320 k-points) on 16 vCPUs (Intel Xeon), summing to 5.1 min.", "BoltzTraP2, band interpolation and Boltzmann transport (8 atoms, 17 bands, 379 irreducible k-points): 12 s on 4 vCPUs (AMD EPYC).", "Together these used 83 vCPU-minutes."]}}